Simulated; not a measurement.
{"property": "core-level binding energies and their shifts (XPS)", "surface": "bare Al(111)", "species": "What this step leaves on the surface.", "step": "Dissociative adsorption, on bare Al(111): H₂ dissociates at a bond to H", "equation": "H₂ → H* + H*", "notation": "A star marks what is bound to the surface.", "molecules": ["H₂, hydrogen"], "structure_from": "r²SCAN+rVV10 in our DFT code relaxed it, after a search with a learned potential. In that functional the step's energy is +0.42 eV, where a negative one is downhill. That doesn't show that the step occurs, and the product may have lower forms.", "series": ["Core levels after a step on several surfaces: H₂ dissociates at a bond to H, changing the surface", "Core levels after a step on bare Al(111): HY dissociates at a bond to H, changing the molecule HY"], "slab": "The slab was cut from the bulk crystal, with 4 atomic layers. The lowest 2 are held at the bulk's places. Here its cell has 64 Al and 2 H in all, on 1.10 nm², which makes 0.91 of the added species per nm².", "definition": "A binding energy is the energy that takes one electron out of that atom's core shell, with the other electrons relaxed and the nuclei held, as in the main line of an X-ray photoelectron spectrum (XPS). It counts from the Fermi level. For a shift from a gas, the clean face's work function is added. A shift is this line less the other, so that a positive one is a higher binding energy. Its initial-state part is the change in the depth of the shell's Kohn–Sham level without a hole, and its final-state part is the rest, which is negative where the hole is better screened. Satellites, multiplets and vibrations are left out.", "method": "Plane-wave PAW DFT in VASP 6.6.1, in r²SCAN, RPBE and PBEsol, all on that one structure, with a cutoff of 450 eV, real-space projectors, Gaussian smearing of 0.15 eV, a Γ-centred 3×3 mesh, and the Coulomb kernel cut off across the vacuum. The PAW files are Al_GW and H. Each energy is the difference of two self-consistent total energies, with and without the hole (ΔSCF). The hole is spherical and has no spin, and the rest of the core is frozen. The runs have no spin. The electron goes to the Fermi level. Our own classical correction, for a charge and its mirror image with the calculated dipole, takes out the repulsion of the hole's periodic images. Charges are Bader's, from critic2, and count the hole's own. They're only a rough guide to a shift, since a hole makes its atom's basin swell, and the border between two atoms of one element moves easily. So a species' gain of Bader electrons overstates what the hole draws from the slab, most of all where its atom is bonded to the surface. A bond here is a distance within about 0.4 Å of the sum of two covalent radii.", "scale": "The calculation gives only differences, so each functional is made to match one measured line of each element, which no shift depends on: Al 2p3/2 at 72.7 eV from the Fermi level in aluminium (as given by Preobrajenski et al., 2021).", "known_errors": "Our lab check was on faces of metals, clean and with atoms or small molecules. r²SCAN missed 19 measured shifts of the substrate's own top atoms by 0.07 eV on average, or 20% of their mean size (RPBE by 0.06 eV and PBEsol by 0.06 eV), and by 0.1 at most, and had the right sign in 15 of the 15 of 0.2 eV or more. It missed 34 binding energies by 0.20 eV on average, or 0.05% (RPBE by 0.26 eV and PBEsol by 0.27 eV), and by 0.7 at most. In a change of those from one species or surface to another it missed by 0.29 eV, or 23% of the changes' mean size. That met our own marks. It had no case like this one, with such a species on this sort of substrate, so these values' errors may be larger. On the molecules by which we chose the PAW files, r²SCAN's shifts differed on average from those of all-electron PySCF, whose whole core relaxes, by 0.15 eV for Al (6%; 6 molecules; 0.09 eV in the final-state part alone). In tests on Al, Cu or Ru, a line moved by 0.02 eV on average and 0.07 at most with the holes twice as far apart, at the same coverage (6 holes, in PBEsol); by 0.01 eV on average and 0.02 at most with a finer k-mesh (6 holes, in PBEsol); by 0.04 eV on average and 0.14 at most with a cutoff of 600 eV and exact projectors (6 holes, in r²SCAN). At the top of a tall species the holes' distance moved one by 0.11 eV. No thicker slab of a metal was tested. No shift of a surface species from a free molecule was checked against measurements, and such a one also has the error of the face's vacuum level. The lines are for this coverage, and include the field of the species in the other cells. In three PBEsol tests outside metals, a quarter of the coverage moved a line by 0.14 to 0.37 eV, or 14 to 27% of the species' change to the vacuum level. A line also depends on its structure: bonds 0.02 Å shorter moved one molecule's Hf 4f by 0.22 eV.", "substrate": {"about": "Its own lines are of a hole in a supercell of 64 atoms of the bulk crystal, at the slab's calculated lattice. The scales' crystals have lattices of their own, so even a pure metal's line can differ a little from the one that sets its scale.", "binding_energy_eV": {"Al 2p3/2": {"r²SCAN": 72.65, "RPBE": 72.64, "PBEsol": 72.64}}, "clean_face's_work_function_eV": {"r²SCAN": 4.07, "RPBE": 3.97, "PBEsol": 4.1}, "work_function_with_the_species_in_r²SCAN_eV": 4.25}, "lines": [{"line": "Al 2p3/2", "atom": "Al1", "which_is": "surface Al bonded to H and 9 Al", "atoms_like_it_with_itself": 2, "bond_lengths_ang": {"H": [1.81], "Al": "2.76 to 2.99"}, "height_over_the_clean_face's_outermost_heavy_atom_ang": 0.0, "binding_energy_eV": {"r²SCAN": 72.76, "RPBE": 72.78, "PBEsol": 72.79}, "shifts": [{"from": "the substrate's own line", "eV": {"r²SCAN": 0.11, "RPBE": 0.14, "PBEsol": 0.15}, "initial-state_part_in_r²SCAN_eV": 0.19, "final-state_part_in_r²SCAN_eV": -0.08}], "in_r²SCAN": {"bader_charge_without_and_with_the_hole_e": [0.38, -1.01], "correction_for_the_hole's_images_already_included_eV": 0.0}}, {"line": "Al 2p3/2", "atom": "Al2", "which_is": "surface Al bonded to H and 6 Al", "atoms_like_it_with_itself": 1, "bond_lengths_ang": {"H": [1.61], "Al": [2.81, 2.81, 2.85, 2.85, 2.99, 2.99]}, "height_over_the_clean_face's_outermost_heavy_atom_ang": 0.3, "binding_energy_eV": {"r²SCAN": 72.62, "RPBE": 72.64, "PBEsol": 72.63}, "shifts": [{"from": "the substrate's own line", "eV": {"r²SCAN": -0.03, "RPBE": 0.0, "PBEsol": -0.01}, "initial-state_part_in_r²SCAN_eV": -0.13, "final-state_part_in_r²SCAN_eV": 0.1}], "in_r²SCAN": {"bader_charge_without_and_with_the_hole_e": [1.04, -0.22], "correction_for_the_hole's_images_already_included_eV": 0.0}}], "agreement_of_the_functionals": {"shifts_whose_sign_they_agree_on": 1, "shifts_whose_sign_they_disagree_on": 0, "other_shifts_within_0.1_eV_of_zero_in_one_or_more": 1, "their_mean_span": "0.04 eV, where the shifts are nearly zero"}, "clean_face's_top_atoms'_binding_energies_in_r²SCAN_eV": ["Al bonded to 9 Al, 0.0 Å deep: 72.58", "Al bonded to 12 Al, 2.3 Å deep: 72.63"], "structure": {"about": "In Å, with z along the outward normal. The atoms with lines are numbered, and the rest of the species and the slab's nearest atoms follow.", "cell_ang": [[11.281, 0.0, 0.0], [-5.641, 9.77, 0.0], [0.0, 0.0, 19.0]], "atoms": ["Al1 0.00 0.00 0.00", "Al2 -2.97 0.01 0.35", "H -3.05 0.06 1.96", "H -1.27 -0.97 0.87", "Al 2.76 -0.03 0.02", "Al 1.36 2.42 0.02", "Al -1.49 0.76 -2.25", "Al 1.36 0.79 -2.31", "Al -0.07 -1.66 -2.27", "Al -4.32 2.45 -0.02", "Al -5.75 -0.03 -0.02", "Al -1.47 2.41 -0.01", "Al 1.36 -2.49 0.00", "Al -4.30 -2.48 -0.01", "Al -1.47 -2.55 0.00", "Al -4.26 0.76 -2.27", "Al -2.87 -1.63 -2.25"]}, "run_times": ["the ground state of a slab in VASP, in PBEsol and then RPBE and then r²SCAN (66 atoms): 579 s on 16 vCPUs (AMD EPYC).", "a core hole of a slab in VASP, in PBEsol and then RPBE and then r²SCAN, 2 runs (66 atoms): 265 to 390 s each on 16 vCPUs (AMD EPYC, Intel Xeon)."]}